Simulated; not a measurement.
{"subject": "a clean grain boundary", "material": "Ir (fcc)", "boundary": "Σ41 (443)[1-10] symmetric tilt boundary", "method": "Plane-wave PAW DFT in our DFT code, at 0 K, without vibrations or spin–orbit coupling. The cell is a periodic bicrystal of 90 atoms, with two equivalent boundaries about 14 Å apart. r²SCAN relaxed its atoms (to 0.01 eV/Å, from a shaken start in place of the program's test for saddles) and its third vector, with the other two held at r²SCAN's bulk lattice. The boundary's energy is the bicrystal's excess over the perfect crystal, on the same k-points in the plane. The work of separation is the energy to part one boundary into two faces in the same repeat, so it has no plastic work and no larger reconstruction. The faces are as the cut leaves them, and may keep part of the boundary. r²SCAN relaxed the faces on a coarser mesh, and their energy is on the bicrystal's. The values in PBEsol and RPBE are single points on r²SCAN's structures, scaled evenly to each method's own bulk volume. The bicrystal's mesh has 72 k-points, a Gaussian smearing of 0.15 eV is extrapolated to none, and the smooth cutoff's middle is 570 eV in r²SCAN, 450 eV in PBEsol and 450 eV in RPBE. The search for lower electronic states was on for these energies.", "search": "Potentials only proposed the structures. 2,165 trials, many with annealing, varied the grains' slide and the boundary's number of atoms, in repeats of up to 2 coincidence cells. Most ran on the learned potential NEP89, and the learned potential PET-MAD ranked the best. The first two searches, which were independent, did not end on the same energy. r²SCAN relaxed 3 candidates, and this is the lowest that ended soundly, or the simplest within 0.003 J/m² plus 0.7% of it. The cut is the weakest that the potential found among 74 flat and wavy ones, with the two weakest compared in r²SCAN.", "lab_check": "This sort missed its lab check, of clean boundaries in metals. The median of three of our higher-energy boundaries stood for a polycrystal. The energies were measured hot, and ours are at 0 K. Works of separation are unchecked.", "our_tests": "These are of samples from all our crystals. Of 62 boundaries searched again, about three times as long and from other seeds, 4 fell by 3 to 5% in energy and no other by over 1%. In 30, grains 1.7 times as thick changed the energy by 1.3% on average (at most 6.5%), and the excess volume by 0.03 Å (10% of its mean). Relaxing 13 again, with no symmetry and the program's own tolerances and test for saddles, left 12 within 0.5%, while one grain of the other transformed. On six, VASP's r²SCAN was within 3% of our DFT code's in the work of separation, and in the energy within 4%, or 0.003 J/m² for a twin of 0.02.", "doubts": ["Some of these results are doubtful; see the notes after them."], "geometry": {"relation": "The upper grain is the lower one turned by 180° about the boundary's normal.", "disorientation_deg": 55.9, "lower_grain's_directions": {"x": "[1-10]", "y": "[33-8]"}, "r²SCAN_lattice_constants_A": [3.845, 3.845, 3.845], "in_series": ["symmetric tilt about [1-10], at 124.1° (the tilt angle, which is 0° on (001))"]}, "boundary_energy_J_m2": {"r²SCAN": 1.471, "PBEsol": 1.587, "RPBE": 1.344}, "r²SCAN_form": {"about": "A bond joins atoms within 3.28 Å. An atom is disturbed if its nearest shells, of twelve or more atoms, lie, as a root mean square, over a tenth of the shortest bond from their places in either grain. A hole's radius is the distance from its middle to the nearest nucleus. Counts are for one boundary.", "excess_volume_A3_per_A2": 0.22, "repeat_in_coincidence_cells": 1, "repeat's_area_A2": 47.3, "the_boundary's_plane_is": "a glide plane", "disturbed_atoms_per_nm2": 38.0, "net_bonds_missing_per_nm2": 21.1, "bonds_cut_in_separation_per_nm2": 42.3, "shortest_distances_A": {"bicrystal": {"Ir–Ir": 2.47}, "bulk": {"Ir–Ir": 2.72}}, "roomiest_hole's_radius_A": {"bicrystal": 2.08, "bulk": 1.92}}, "r²SCAN_sites": {"about": "The 10 most disturbed of the boundary's unlike sites, and then the bulk's.", "columns": ["element", "height_over_the_boundary_A", "in_each_repeat", "bonds", "shortest_bond_A", "mean_bond_A", "voronoi_volume_A3", "bader_charge_e"], "rows": [["Ir", 3.9, 2, 12, 2.72, 2.8, 15.7, -0.02], ["Ir", 3.83, 2, 12, 2.68, 2.72, 14.3, -0.04], ["Ir", 2.46, 2, 10, 2.47, 2.67, 14.6, -0.03], ["Ir", 0.37, 2, 11, 2.66, 2.69, 14.5, -0.02], ["Ir", 1.16, 2, 11, 2.67, 2.73, 15.2, 0.0], ["Ir", 1.66, 2, 11, 2.55, 2.68, 14.2, -0.01], ["Ir", 1.21, 2, 9, 2.47, 2.69, 15.9, 0.01], ["Ir", 3.66, 2, 11, 2.55, 2.69, 14.3, -0.01], ["Ir", 4.47, 2, 11, 2.68, 2.71, 14.8, -0.01], ["Ir", 1.6, 2, 12, 2.61, 2.73, 14.4, 0.04], ["Ir", "bulk", null, 12, 2.72, 2.72, 14.2, 0.0]]}, "r²SCAN_other_forms": [{"repeat_in_coincidence_cells": 1, "boundary_energy_J_m2": 1.482, "excess_volume_A3_per_A2": 0.25}, {"repeat_in_coincidence_cells": 1, "boundary_energy_J_m2": 1.596, "excess_volume_A3_per_A2": 0.26}], "r²SCAN_structure": {"about": "The relaxed bicrystal, in Cartesian Å. One boundary lies at z = 13.73, and the other at about 0.", "cell": [[2.719, 0.0, 0.0], [0.0, 17.409, 0.0], [0.0, 0.0, 27.463]], "atoms": ["Ir 0.00 5.23 0.37", "Ir 1.36 7.59 0.62", "Ir 0.00 9.90 0.89", "Ir 1.36 12.22 1.16", "Ir 1.36 2.09 1.21", "Ir 0.00 17.30 1.60", "Ir 1.36 14.98 1.66", "Ir 1.36 4.22 2.46", "Ir 0.00 6.51 2.71", "Ir 1.36 8.83 3.02", "Ir 0.00 11.15 3.29", "Ir 1.36 13.40 3.66", "Ir 0.00 15.79 3.83", "Ir 1.36 0.80 3.90", "Ir 0.00 3.09 4.47", "Ir 1.36 5.45 4.81", "Ir 0.00 7.77 5.12", "Ir 1.36 10.06 5.45", "Ir 0.00 12.39 5.71", "Ir 1.36 14.76 5.94", "Ir 0.00 17.12 6.16", "Ir 1.36 1.98 6.50", "Ir 0.00 4.35 6.87", "Ir 1.36 6.72 7.23", "Ir 0.00 9.00 7.57", "Ir 1.36 11.35 7.79", "Ir 0.00 13.72 8.03", "Ir 1.36 16.05 8.29", "Ir 0.00 0.93 8.61", "Ir 1.36 3.26 8.92", "Ir 0.00 5.62 9.26", "Ir 1.36 7.90 9.83", "Ir 0.00 10.32 9.90", "Ir 1.36 12.71 10.07", "Ir 0.00 14.97 10.44", "Ir 1.36 17.28 10.71", "Ir 0.00 2.19 11.02", "Ir 1.36 4.49 11.27", "Ir 1.36 11.13 12.07", "Ir 0.00 8.81 12.13", "Ir 1.36 6.62 12.52", "Ir 1.36 13.89 12.57", "Ir 0.00 16.21 12.84", "Ir 1.36 1.11 13.11", "Ir 0.00 3.47 13.37", "Ir 0.00 12.18 14.10", "Ir 1.36 9.81 14.35", "Ir 0.00 7.51 14.63", "Ir 1.36 5.19 14.89", "Ir 1.36 15.32 14.94", "Ir 0.00 0.11 15.33", "Ir 1.36 2.43 15.39", "Ir 1.36 13.19 16.19", "Ir 0.00 10.90 16.44", "Ir 1.36 8.58 16.76", "Ir 0.00 6.26 17.02", "Ir 1.36 4.01 17.39", "Ir 0.00 1.62 17.56", "Ir 1.36 16.60 17.63", "Ir 0.00 14.32 18.20", "Ir 1.36 11.96 18.55", "Ir 0.00 9.64 18.85", "Ir 1.36 7.35 19.18", "Ir 0.00 5.02 19.44", "Ir 1.36 2.64 19.67", "Ir 0.00 0.29 19.89", "Ir 1.36 15.42 20.23", "Ir 0.00 13.06 20.60", "Ir 1.36 10.69 20.97", "Ir 0.00 8.41 21.30", "Ir 1.36 6.06 21.52", "Ir 0.00 3.69 21.76", "Ir 1.36 1.36 22.02", "Ir 0.00 16.47 22.34", "Ir 1.36 14.15 22.65", "Ir 0.00 11.79 22.99", "Ir 1.36 9.51 23.56", "Ir 0.00 7.08 23.63", "Ir 1.36 4.69 23.81", "Ir 0.00 2.44 24.17", "Ir 1.36 0.13 24.44", "Ir 0.00 15.22 24.75", "Ir 1.36 12.92 25.01", "Ir 1.36 6.28 25.80", "Ir 0.00 8.60 25.86", "Ir 1.36 10.79 26.26", "Ir 1.36 3.51 26.30", "Ir 0.00 1.20 26.57", "Ir 1.36 16.30 26.84", "Ir 0.00 13.93 27.10"]}, "notes_on_the_results": {"doubts": ["Few or none of the search's random starts led straight to this form, so a lower one may well exist."]}, "run_times": ["search for the boundary's low forms, on the learned potential NEP89 (in LAMMPS) and the learned potential PET-MAD, 4 runs: 370 to 935 s each on 16 vCPUs (AMD EPYC).", "r²SCAN relaxation of the bulk, in our DFT code (1 atoms): 14 s on 16 vCPUs (AMD EPYC).", "r²SCAN relaxation of one form of the boundary, with single points of it and of the perfect crystal, in our DFT code, 3 runs (90 to 96 atoms): 455 to 800 s each on 16 vCPUs (AMD EPYC, Intel Xeon).", "r²SCAN single points of the bicrystal and the perfect crystal, in our DFT code, 2 runs (46 to 49 atoms): 1,560 to 2,984 s each on 16 vCPUs (AMD EPYC).", "search for the weakest cut, on the learned potential PET-MAD (90 atoms): 65 s on 16 vCPUs (AMD EPYC).", "r²SCAN relaxation and single point of the cleaved cell, in our DFT code, 2 runs (90 atoms): 1,266 to 1,511 s each on 32 vCPUs (AMD EPYC).", "PBEsol relaxation of the bulk, in our DFT code (1 atoms): 16 s on 16 vCPUs (AMD EPYC).", "PBEsol single points of the bicrystal and the perfect crystal, in our DFT code (90 atoms): 509 s on 16 vCPUs (AMD EPYC).", "PBEsol single point of the cleaved cell, in our DFT code (90 atoms): 462 s on 32 vCPUs (AMD EPYC).", "RPBE relaxation of the bulk, in our DFT code (1 atoms): 12 s on 16 vCPUs (AMD EPYC).", "RPBE single points of the bicrystal and the perfect crystal, in our DFT code (46 atoms): 587 s on 16 vCPUs (AMD EPYC).", "RPBE single point of the cleaved cell, in our DFT code (90 atoms): 385 s on 32 vCPUs (AMD EPYC).", "r²SCAN single points of the bicrystal and the perfect crystal, in our DFT code, in which at least one calculation stopped for want of memory: 1,493 s on 16 vCPUs (AMD EPYC).", "r²SCAN single points of the bicrystal and the perfect crystal, in our DFT code (90 atoms): 1,770 s on 32 vCPUs (AMD EPYC)."]}